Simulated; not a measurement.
{"formula": "Ti2VPd", "space_group": "P4/mmm", "property": "relaxed structure and formation energy", "method": {"name": "r²SCAN", "program": "dft", "known_error": "On magnetic metals in our tests, it missed measured formation enthalpies by 0.08 eV per atom and volumes by 2% on average. Its competing phases and elements may have used one too. Put on one zero, their energies agreed within 0.13 meV per atom in nine of ten, but about one magnetic run in fifty ended in another state."}, "notes": ["A learned potential took the relaxation's first steps, and DFT finished it. No distortion of lower symmetry was looked for, except any that an order of spins or orbitals brings, so the crystal may be unstable against one.", "The hull is built from a list of measured and predicted phases of these elements, in the same method. Most of those were relaxed by a learned potential and then loosely by DFT, which in a few left the potential's cell as it was.", "In our tests the cohesive energies of 22 transition metals missed by 0.4 eV per atom on average, and a compound carries its elements' errors in proportion.", "The states at the Fermi level are averaged over about 0.1 eV.", "Our list of phases has no other structure of this formula, so none was compared.", "A non-collinear magnetic order, of which none was calculated, may be lower.", "r²SCAN can give a metal moments that are too large, or that the real one lacks, and can choose the wrong order."], "caution": "Some of these results are doubtful; see the notes after them.", "structure": {"cell": {"a": 3.129, "c": 6.278}, "sites": [["Ti", "2g", 0, 0, 0.2406], ["V", "1c", 0.5, 0.5, 0], ["Pd", "1d", 0.5, 0.5, 0.5]], "relaxed_in": "r²SCAN", "before_relaxation": {"source": "a calculated one from the Open Quantum Materials Database", "space_group": "P4/mmm", "cell": {"a": 3.092, "c": 6.341}, "sites": [["Ti", "2g", 0, 0, 0.2353], ["V", "1c", 0.5, 0.5, 0], ["Pd", "1d", 0.5, 0.5, 0.5]]}}, "values": {"formation_energy_eV_per_atom": -0.349, "energy_above_hull_meV_per_atom": 0, "cohesive_energy_eV_per_atom": 4.88, "band_gap_eV": 0.0, "states_at_fermi_level_per_eV_per_atom": 0.84, "unenhanced_sommerfeld_coefficient_mJ_per_K2_per_mol_of_atoms": 1.97, "density_g_per_cm3": 6.84, "volume_Å3_per_atom": 15.37, "magnetic_order": "antiferromagnetic", "kind_of_order_is_decided_in_this_method": true, "net_moment_μB_per_formula_unit": 0.0, "dimensions_of_bonding": 3, "is_polar": false, "nearest_neighbours_Å": {"Ti–V": 2.68, "Ti–Pd": 2.75}, "neighbours": {"Ti": "4 V at 2.68 Å, 4 Pd at 2.75 Å and 6 Ti (1 at 3.02, 4 at 3.13 and 1 at 3.26 Å)", "V": "8 Ti at 2.68 Å, 4 V at 3.13 Å and 2 Pd at 3.14 Å", "Pd": "8 Ti at 2.75 Å, 4 Pd at 3.13 Å and 2 V at 3.14 Å"}, "lowest_mixture_of_other_formulas": [{"formula": "Ti2V2Pd", "space_group": "I4/mmm", "share_of_atoms": 0.625, "formation_energy_eV_per_atom": -0.288, "structure_is_by_analogy": true}, {"formula": "Ti2Pd", "space_group": "I4/mmm", "share_of_atoms": 0.375, "formation_energy_eV_per_atom": -0.453, "structure_is_from": "the Materials Project"}], "energy_above_that_mixture_meV_per_atom": 0}, "notes_on_the_results": {"notes": ["The formation energy is relative to ω-Ti (lower in r²SCAN than its usual form), bcc V and fcc Pd (ferromagnetic in r²SCAN, unlike the real metal; the moments lower it by about 10 meV per atom).", "The relaxed crystal is itself among the listed phases, one from OQMD.", "In its magnetic order, a distortion strains the crystal by up to 0.2% and shifts atoms by up to 0.04 Å, which is averaged out in the structure that is given."]}, "run_times": {"relaxation_and_ground_state": ["The learned potential PET-OMat, first guess at the structure, which DFT may not use (4 atoms): 11 s on 4 vCPUs (Intel Xeon).", "r²SCAN single point, 11 runs: from 6 s (4 atoms, 810 k-points, light settings) to 26 s (8 atoms, 400 k-points, spin-polarised, light settings) on 4 vCPUs, summing to 2.8 min.", "r²SCAN single point, 6 runs (spin-polarised): from 16 s (16 atoms, 256 k-points, light settings) to 49 s (16 atoms, 864 k-points) on 16 vCPUs (AMD EPYC), summing to 2.7 min.", "r²SCAN relaxation, 3 runs (4 atoms, spin-polarised): from 11 s (576 k-points, 5 steps) to 37 s (3,388 k-points, 6 steps) on 4 vCPUs (AMD EPYC 9R45), summing to 77 s.", "r²SCAN relaxation, 4 runs (spin-polarised): from 19 s (16 atoms, 144 k-points, 6 steps) to 40 s (8 atoms, 1,728 k-points, 4 steps) on 16 vCPUs (AMD EPYC), summing to 1.9 min.", "r²SCAN single point with band energies (16 atoms, 864 k-points, bands at 180 k-points, spin-polarised): 2.4 min on 16 vCPUs (AMD EPYC).", "Together these used 2.1 vCPU-hours."]}}